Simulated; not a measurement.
{"title": "Oxidant's insertion, on α-cristobalite SiO₂(101) with 4.9 single silanols per nm²: first LaCp₃ binds at O–H and loses Cp as CpH; and in this step O₃ adds across a C–C bond of the grafted group's Cp", "sort": "oxidant's insertion", "process": "Steps of this sort occur in a co-reactant's half-cycle of atomic layer deposition. These molecules and this surface are one of many combinations that were calculated for comparison, and need not be a working process.", "equation": "O–La(C₅H₅)₂* + O₃ → O–La(C₅H₅)(C₅H₅O₃)*", "notation": "A star marks what is bound to the surface. The atoms before a grafted atom count the surface's hydrogens that its ligands have taken, and it may be bonded to more. Cp is cyclopentadienyl.", "surface": "α-cristobalite SiO₂(101) with 4.9 single silanols per nm², carrying the product of O–H* + LaCp₃ → O–La(C₅H₅)₂* + CpH. Its La atom is bonded to two O and two OH of the face's own", "molecules": ["LaCp₃, tris(cyclopentadienyl)lanthanum", "O₃, ozone"], "series": [{"series": "on α-cristobalite SiO₂(101) with 4.9 single silanols per nm²: first M(C₅H₅)₃ binds at O–H and loses Cp as CpH; and in this step O₃ adds across a C–C bond of the grafted group's Cp", "what_changes": "the central atom M", "here": "La"}, {"series": "on α-cristobalite SiO₂(101) with 4.9 single silanols per nm²: first LaL₃ binds at O–H and loses L as HL; and in this step O₃ adds across a C–C bond of the grafted group's L", "what_changes": "the ligand L", "here": "Cp"}], "method": {"slab": "The slab was cut from the bulk crystal, with two sheets of tetrahedra. Its lowest layers are held at the bulk's places, and their cut bonds are capped with H. Its top was annealed with the learned potential PET-MAD-S 1.6, and r²SCAN+rVV10 then chose among several forms. The cell has r²SCAN+rVV10's own lattice constants. For this record DFT relaxed all but the 40 held atoms of the slab's 132 (LaSi₃₂C₁₀H₂₅O₆₄), in a periodic cell of 12.86 by 12.86 Å at 99° (1.63 nm²) that is 27.5 Å high.", "dft": "Plane-wave PAW DFT in our DFT code, with a cutoff of 540 eV (around which the plane waves fade out), the Γ point alone, Gaussian smearing of 0.01 eV and a dipole correction. Each gas is one molecule in a box, at the same cutoff. Structures were converged on r²SCAN+rVV10's own forces, to 0.03 eV/Å unless a doubt says otherwise, by our optimiser, in which a learned potential only chooses the next point. Each energy is then a single point with a search for lower electronic states, magnetic ones included. The values in HSE06-D3(BJ), rev-vdW-DF2 and RPBE are such single points on r²SCAN+rVV10's structures, and not those methods' own minima or saddles. RPBE has no dispersion term, so can put a state that dispersion binds, as it does a large adsorbed molecule, far too high.", "search": "Paths were searched with the potential PET-MAD (PET-MAD-S 1.6, learned from r²SCAN without spin), with D3(BJ) added. From 5 choices of reacting atoms it relaxed 209 poses with the bonds half made, tried to climb from 21 of them to saddles, and drove the bonds from 20 other starts, and found 18 paths, repeats included. A second learned potential made 141 further searches for saddles and relaxed 200 poses of the adsorbed gas. The path that is given began as the second potential's proposal. 9 of the lowest paths were then tried in DFT. The record gives one that runs downhill from the gas if there is one, and otherwise the lowest, preferring those without side reactions. Each saddle has a negative curvature in DFT, and was followed down on both sides. A lower path, or another reaction altogether, may exist. Any barrier between the gas and the path's start wasn't searched for in DFT.", "zero_point_terms": "They are harmonic, from the vibrations of 14 atoms at and around the reacting bonds, with all the others held. Each is for r²SCAN+rVV10's own states, and needn't suit a method whose value is between others."}, "known_errors": ["This sort of step hasn't been checked against measurements. Where 17 of our saddles' energies from the gas were set against experiments, mostly for small molecules on silicon and metals, r²SCAN+rVV10 was off by 0.38 eV on average (70% of their mean size), and too low in 16. On the same structures the error was 0.30 eV (55%) in rev-vdW-DF2, 0.28 eV (51%) in RPBE.", "In 97 random steps of this kind, searched with one potential, a second search with twice the tries found a path more than 0.1 eV lower, or one with no barrier, in 16, where barriers averaged 0.9 eV. Three slower ones hadn't ended, and neither search can find a mechanism that wasn't among its routes.", "On our structures, mostly of non-metals, VASP's single points repeated 133 of r²SCAN+rVV10's barriers to 0.008 eV on average (1% of their mean size), and 159 reaction energies to 0.012 eV (1%). A finer k-mesh moved such values by under 0.01 eV on average (under 1%), and by 0.17 eV at most.", "Energies are electronic ones, extrapolated to no smearing, with no zero-point, thermal or entropy terms and no spin–orbit coupling. They hold for this slab and coverage, and the slab's size wasn't varied for this case."], "doubts": ["Ozone is partly a diradical, which one determinant describes poorly, so its barriers are less sure than the others'.", "Some of these results are doubtful; see the notes after them."], "reacting_bonds": {"site_and_mechanism": "across two of the ring's carbons", "bonds_to_form": ["C114–O133", "C115–O135"], "bonds_free_to_break_or_stay": ["La112–C114", "La112–C115"]}, "outcome": "Two saddles were found on the path.", "values": [{"quantity": "barrier, with further reactions", "definition": "The energy of saddle 2 less that of intermediate 1. It's the path's largest rise from a minimum to a later saddle. It isn't that of the equation as written, since other bonds have changed too (in intermediate 1, H110–O133 formed).", "eV": {"r²SCAN+rVV10": 0.64, "HSE06-D3(BJ)": 0.86, "rev-vdW-DF2": 0.61, "RPBE": 0.81}, "agreement": "The slab's 3 methods with dispersion span 0.25 eV, or 39% of r²SCAN+rVV10's value.", "zero_point_term_to_add_eV": {"r²SCAN+rVV10": -0.02}}, {"quantity": "saddle's energy from the gas", "definition": "The energy of saddle 1 less that of the reactants apart. It's negative where the saddle lies below the gas's level. In rev-vdW-DF2 and RPBE, another of the path's saddles or minima gives a larger value, which is the one given.", "eV": {"r²SCAN+rVV10": -0.25, "HSE06-D3(BJ)": 0.05, "rev-vdW-DF2": -0.25, "RPBE": 0.33}, "agreement": "The slab's 3 methods with dispersion disagree on the sign, and span 0.30 eV, or 120% of r²SCAN+rVV10's value. RPBE, without dispersion, has the opposite sign to r²SCAN+rVV10.", "zero_point_term_to_add_eV": {"r²SCAN+rVV10": 0.02}}, {"quantity": "reverse barrier, with further reactions", "definition": "The energy of saddle 1 less that of intermediate 1. It's the largest such rise on the way back from the path's end. It isn't that of the equation as written, since other bonds have changed too (in intermediate 1, H110–O133 formed).", "eV": {"r²SCAN+rVV10": 0.66, "HSE06-D3(BJ)": 1.05, "rev-vdW-DF2": 0.58, "RPBE": 0.66}, "agreement": "The slab's 3 methods with dispersion span 0.47 eV, or 71% of r²SCAN+rVV10's value.", "zero_point_term_to_add_eV": {"r²SCAN+rVV10": -0.08}}, {"quantity": "adsorption energy", "definition": "The energy of the adsorbed complex less that of the reactants apart. It's negative where the gas binds. Only places near the reacting sites were searched.", "eV": {"r²SCAN+rVV10": -0.55, "HSE06-D3(BJ)": -0.06, "rev-vdW-DF2": -0.49, "RPBE": 0.05}, "agreement": "The slab's 3 methods with dispersion agree on the sign, and span 0.49 eV, or 89% of r²SCAN+rVV10's value. RPBE, without dispersion, has the opposite sign to r²SCAN+rVV10.", "zero_point_term_to_add_eV": {"r²SCAN+rVV10": 0.03}}, {"quantity": "reaction energy", "definition": "The energy of the path's end less that of the reactants apart. It's negative where the step releases energy. The product is the minimum in which this path ends, and may not be the lowest.", "eV": {"r²SCAN+rVV10": -0.79, "HSE06-D3(BJ)": -0.84, "rev-vdW-DF2": -0.66, "RPBE": -0.08}, "agreement": "The slab's 3 methods with dispersion agree on the sign, and span 0.18 eV, or 23% of r²SCAN+rVV10's value. RPBE, without dispersion, has the same sign as r²SCAN+rVV10.", "zero_point_term_to_add_eV": {"r²SCAN+rVV10": 0.12}}, {"quantity": "reaction energy to the lowest product found", "definition": "The same equation's energy, to the lowest product of a separate search over sites and conformers, which a learned potential proposed and DFT relaxed. No path to that product was calculated. This case's series take this value. Its route or site, before it relaxed: across two of the ring's carbons. In it C114 is bonded to H119, O133, C113 and C115; C115 is bonded to H120, O135, C116 and C114; O133 is bonded to O134 and C114; O135 is bonded to C115 and O134.", "eV": {"r²SCAN+rVV10": -1.07, "HSE06-D3(BJ)": -1.13, "rev-vdW-DF2": -0.91, "RPBE": -0.13}, "agreement": "The slab's 3 methods with dispersion agree on the sign, and span 0.22 eV, or 21% of r²SCAN+rVV10's value. RPBE, without dispersion, has the same sign as r²SCAN+rVV10."}], "rate_constants": {"about": "log₁₀ of rates in s⁻¹ over one saddle at one site, by harmonic transition-state theory. Each takes its method's energies, and r²SCAN+rVV10's quantum vibrations of the atoms that the zero-point terms cover, with those under 50 cm⁻¹ raised to that. The spread is that of the methods with dispersion. It isn't the whole error, since tunnelling, other paths, anharmonic motion and the other atoms' entropy are left out. None is given where a barrier is too low for the theory, or from a molecule that the method binds by under 3kT. They haven't been checked against measurements, and aren't rates of growth or etching.", "tables": [{"of": "From the gas over saddle 1. It's for a free site and an ideal gas at 1 Torr, and holds while adsorbed molecules mostly desorb again. None is given where they would mostly fill the site. In rev-vdW-DF2 and RPBE another saddle or minimum gives a larger rise, so there the step is probably slower.", "rates": [{"celsius": 100, "log10_per_second": {"r²SCAN+rVV10": 4.0, "HSE06-D3(BJ)": -0.1, "rev-vdW-DF2": 4.4, "RPBE": -1.9}, "spread_in_decades": 4.5}, {"celsius": 200, "log10_per_second": {"r²SCAN+rVV10": 3.4, "HSE06-D3(BJ)": 0.2, "rev-vdW-DF2": 3.7, "RPBE": -1.3}, "spread_in_decades": 3.5}, {"celsius": 300, "log10_per_second": {"r²SCAN+rVV10": 3.0, "HSE06-D3(BJ)": 0.3, "rev-vdW-DF2": 3.3, "RPBE": -0.8}, "spread_in_decades": 3.0}, {"celsius": 400, "log10_per_second": {"r²SCAN+rVV10": 2.8, "HSE06-D3(BJ)": 0.5, "rev-vdW-DF2": 3.0, "RPBE": -0.5}, "spread_in_decades": 2.5}]}]}, "notes": ["Where two minima follow each other on the path, the saddle between them wasn't located. They can differ in conformation or in bonding."], "states": {"about": "All of these are r²SCAN+rVV10's, unless a key names another method. An atom's number is its place in the cell, and a bonded neighbour is any atom within about 1.3 times the sum of the covalent radii, which at a saddle can be a mere contact. Energies count from the surface before the step, with any arriving gas far away. An imaginary wavenumber is from DFT's curvature along a direction that the optimiser's model gave, so its size is a lower limit. Stiff vibrations are the harmonic ones above 1300 cm⁻¹, of the atoms around the reacting bonds alone. Atoms' moments are Hirshfeld's. A slab's gap and edges are those of the whole thin slab at its k-points, surface states and underside included, so they aren't the material's own. Where a molecule has no bound empty level, its LUMO is a state of its box. The dipole is the whole cell's, and is positive where its positive end is on top.", "in_order": [{"state": "the surface before the step", "is": "a minimum", "lengths_Å": {"La112–C114": 2.94, "La112–C115": 2.91}, "bonded_neighbours_Å": {"La112": "O106 2.31, O98 2.79, O105 2.88, 10 C at 2.81 to 2.94", "C114": "H119 1.08, C113 1.41, C115 1.41, La112 2.94", "C115": "H120 1.08, C116 1.41, C114 1.41, La112 2.91"}, "bader_charges_e": {"La112": 2.02, "C114": -0.17, "C115": -0.15}, "gap_eV": {"r²SCAN+rVV10": 4.02, "HSE06-D3(BJ)": 4.68}, "band_edges_from_the_vacuum_eV": {"r²SCAN+rVV10": {"highest_filled": -5.68, "lowest_empty": -1.67}, "HSE06-D3(BJ)": {"highest_filled": -6.08, "lowest_empty": -1.41}}, "dipole_e_Å": -0.14}, {"state": "the arriving gas", "is": "a molecule of O₃", "bonded_neighbours_Å": {"O133": "O134 1.27", "O135": "O134 1.27"}, "bader_charges_e": {"O133": -0.1, "O135": -0.1}, "moments_muB": {"molecule": 0.0, "O133": 0.34, "O135": -0.34}, "homo_lumo_gap_eV": {"r²SCAN+rVV10": 2.37, "HSE06-D3(BJ)": 4.42}}, {"state": "the adsorbed complex", "is": "a minimum off the path, the lowest that was found with the gas whole, which may lie at another site", "energy_eV": -0.55, "lengths_Å": {"O133–H102": 1.87, "O135–H120": 2.34}, "stiff_vibrations_per_cm": [1354, 1411, 1424, 3192, 3210, 3210, 3239, 3817], "bonded_neighbours_Å": {"H102": "O98 0.99", "H120": "C115 1.08", "O133": "O134 1.31", "O135": "O134 1.28"}, "bader_charges_e": {"H102": 0.64, "H120": 0.07, "O133": -0.31, "O135": -0.22, "sum over the atoms from the gas": -0.38}, "moments_muB": {"cell": 0.0, "O134": -0.17, "O135": -0.14, "O133": -0.11}, "gap_eV": {"r²SCAN+rVV10": 0.12, "HSE06-D3(BJ)": 0.25}, "dipole_e_Å": 0.06}, {"state": "the path's start", "is": "a minimum", "energy_eV": -0.46, "lengths_Å": {"C114–O133": 3.76, "C115–O135": 2.47, "La112–C114": 3.01, "La112–C115": 2.97}}, {"state": "saddle 1", "is": "a saddle", "energy_eV": -0.25, "lengths_Å": {"C114–O133": 3.06, "C115–O135": 1.73, "La112–C114": 3.41, "La112–C115": 3.4}, "angles_deg": {"La112–C114–O133": 152, "La112–C115–O135": 164}, "imaginary_wavenumber_per_cm": 266, "stiff_vibrations_per_cm": [1381, 1458, 2737, 3153, 3173, 3205, 3218], "bonded_neighbours_Å": {"La112": "O106 2.22, O98 2.60, O105 2.86, O78 3.02, 8 C at 2.77 to 3.19", "C114": "H119 1.08, C113 1.38, C115 1.47", "C115": "H120 1.08, C116 1.46, C114 1.47, O135 1.73", "O133": "O134 1.36", "O135": "O134 1.35, C115 1.73"}, "bader_charges_e": {"La112": 2.05, "C114": -0.12, "C115": 0.14, "O133": -0.42, "O135": -0.28, "sum over the atoms from the gas": -0.68}, "moments_muB": {"cell": 0.0, "O133": 0.14}, "gap_eV": {"r²SCAN+rVV10": 1.08, "HSE06-D3(BJ)": 1.63}, "dipole_e_Å": -0.06}, {"state": "intermediate 1", "is": "a minimum", "energy_eV": -0.91, "lengths_Å": {"C114–O133": 3.11, "C115–O135": 1.44, "La112–C114": 4.74, "La112–C115": 4.42}, "bonded_neighbours_Å": {"La112": "O106 2.20, O98 2.57, O105 2.70, O78 2.85, C123 2.77, C127 2.77, C126 2.78, C124 2.79, C125 2.81", "C114": "H119 1.08, C113 1.35, C115 1.51", "C115": "H120 1.10, O135 1.44, C114 1.51, C116 1.51", "O133": "H110 1.02, O134 1.43", "O135": "C115 1.44, O134 1.44"}, "bader_charges_e": {"La112": 2.08, "C114": -0.04, "C115": 0.49, "O133": -0.59, "O135": -0.51, "sum over the atoms from the gas": -1.18}, "gap_eV": {"r²SCAN+rVV10": 2.45, "HSE06-D3(BJ)": 3.77}, "dipole_e_Å": 0.02, "other_bonds_since_the_reactants": "H110–O133 formed, and O107–H110, La112–C113 and La112–C116 parted"}, {"state": "intermediate 2", "is": "a minimum", "energy_eV": -0.8, "lengths_Å": {"C114–O133": 4.06, "C115–O135": 1.4, "La112–C114": 4.44, "La112–C115": 4.74}, "other_bonds_since_the_reactants": "La112–C113 and La112–C116 parted"}, {"state": "saddle 2", "is": "a saddle", "energy_eV": -0.27, "lengths_Å": {"C114–O133": 2.12, "C115–O135": 1.45, "La112–C114": 3.84, "La112–C115": 3.75}, "angles_deg": {"La112–C114–O133": 163, "La112–C115–O135": 156}, "imaginary_wavenumber_per_cm": 126, "bonded_neighbours_Å": {"La112": "O106 2.27, O98 2.57, O105 2.75, C127 2.77, C126 2.77, C123 2.79, C125 2.79, C124 2.80, C117 2.98, C116 3.04", "C114": "H119 1.08, C113 1.39, C115 1.53", "C115": "H120 1.09, O135 1.45, C116 1.52, C114 1.53", "O133": "O134 1.37", "O135": "C115 1.45, O134 1.48"}, "bader_charges_e": {"La112": 2.05, "C114": 0.06, "C115": 0.47, "O133": -0.43, "O135": -0.53, "sum over the atoms from the gas": -1.09}, "gap_eV": {"r²SCAN+rVV10": 1.95, "HSE06-D3(BJ)": 2.88}, "dipole_e_Å": -0.36}, {"state": "the path's end", "is": "a minimum", "energy_eV": -0.79, "lengths_Å": {"C114–O133": 1.46, "C115–O135": 1.45, "La112–C114": 4.09, "La112–C115": 3.66}, "stiff_vibrations_per_cm": [1330, 1337, 1352, 3009, 3093, 3129, 3204, 3708], "bonded_neighbours_Å": {"La112": "O106 2.32, O98 2.59, O105 2.76, C116 2.71, C127 2.78, C126 2.78, C125 2.79, C123 2.79, C124 2.80, C117 2.95", "C114": "H119 1.09, O133 1.46, C113 1.49, C115 1.57", "C115": "H120 1.10, O135 1.45, C116 1.51, C114 1.57", "O133": "O134 1.46, C114 1.46", "O135": "O134 1.44, C115 1.45"}, "bader_charges_e": {"La112": 2.02, "C114": 0.43, "C115": 0.45, "O133": -0.55, "O135": -0.5, "sum over the atoms from the gas": -1.17}, "gap_eV": {"r²SCAN+rVV10": 2.93, "HSE06-D3(BJ)": 3.68}, "dipole_e_Å": -0.44, "other_bonds_since_the_reactants": "La112–C113 parted"}]}, "structures": {"about": "Positions in Å of the reacting groups and the atoms that hold them, with the vacuum along +z. The slab is periodic in its plane, so two bonded atoms may be printed a cell apart. The minima and saddles are r²SCAN+rVV10's.", "the path's start": "La112 4.61 0.50 15.32; C113 3.81 -1.22 17.60; C114 2.94 -1.66 16.60; C115 2.03 -0.59 16.31; C116 2.38 0.51 17.13; H119 2.88 -2.67 16.23; H120 1.28 -0.58 15.53; O133 -0.27 -3.54 16.07; O134 -0.59 -2.36 16.55; O135 0.21 -1.87 17.40", "saddle 1": "La112 4.53 0.41 15.24; C113 3.10 -1.64 17.22; C114 2.21 -1.89 16.20; C115 1.40 -0.68 15.99; C116 2.01 0.35 16.84; H119 1.96 -2.86 15.78; H120 0.99 -0.42 15.01; O133 -0.61 -3.08 16.09; O134 -0.88 -1.76 15.98; O135 -0.10 -1.01 16.78", "saddle 2": "La112 4.50 0.02 15.29; C113 3.89 -3.19 16.13; C114 2.78 -3.42 15.34; C115 1.69 -2.42 15.74; C116 2.37 -1.56 16.78; H119 2.78 -3.92 14.39; H120 1.24 -1.90 14.89; O133 1.56 -5.07 15.86; O134 0.40 -4.35 15.69; O135 0.62 -3.10 16.45", "the path's end": "La112 4.49 0.03 15.31; C113 3.75 -3.46 15.81; C114 2.38 -3.47 15.23; C115 1.67 -2.23 15.89; C116 2.74 -1.52 16.68; H119 2.29 -3.49 14.14; H120 1.09 -1.64 15.17; O133 1.63 -4.62 15.73; O134 0.33 -4.04 16.07; O135 0.74 -2.86 16.80"}, "notes_on_the_results": {"doubts": ["In the adsorbed state ozone has already taken about 0.4 of an electron, and the surface has a moment, so the gas has begun to react.", "By intermediate 1, H110–O133 formed, and O107–H110 parted too. The equation doesn't show that, and the energies include it.", "The program warned of the electronic state or energy of the adsorbed complex (changed order)."]}, "run_times": ["search for the lowest product with the learned potential PET-MAD and D3(BJ), 2 runs (135 to 143 atoms): 599 to 839 s each on 16 vCPUs (AMD EPYC, Intel Xeon).", "first guesses at the step's saddles with the learned potential PET-MAD and D3(BJ), 2 runs (135 to 143 atoms): 439 to 505 s each on 16 vCPUs (AMD EPYC).", "relaxations with a learned potential, and not DFT, 3 runs (132 to 135 atoms): 33 to 66 s each on one shared H100.", "checks of the proposed structures with the learned potential PET-MAD and D3(BJ), 3 runs (135 to 143 atoms): 33 to 637 s each on 8 vCPUs (AMD EPYC).", "r²SCAN+rVV10 relaxation in our DFT code, with the learned potential PET-MAD choosing the steps, 14 runs (112 to 135 atoms): 32 to 816 s each on 16 vCPUs (AMD EPYC, Intel Xeon).", "r²SCAN+rVV10 single point in our DFT code, with a search for lower electronic states, 20 runs (112 to 135 atoms): 43 to 787 s each on 16 vCPUs (AMD EPYC, AMD EPYC 9755, Intel Xeon).", "r²SCAN+rVV10 relaxation of a molecule in our DFT code, with the learned potential PET-MAD choosing the steps (31 atoms): 44 s on 16 vCPUs (AMD EPYC).", "r²SCAN+rVV10 single point of a molecule in our DFT code, with a search for lower electronic states (31 atoms): 30 s on 16 vCPUs (AMD EPYC).", "search for the step's paths with the learned potential PET-MAD and D3(BJ) (135 atoms): 4,814 s on 16 vCPUs (AMD EPYC).", "searches for saddles and their ends with a learned potential, and not DFT, 3 runs (135 atoms): 17 to 347 s each on one shared H100.", "turning groups about their bonds, with no energies: 3 s on 4 vCPUs (AMD EPYC).", "r²SCAN+rVV10 relaxation of a molecule in our DFT code, with the learned potential PET-MAD choosing the steps, 2 runs (3 atoms): 18 to 55 s each on 8 vCPUs (AMD EPYC).", "r²SCAN+rVV10 single point of a molecule in our DFT code, with a search for lower electronic states, 2 runs (3 atoms): 31 to 55 s each on 8 vCPUs (AMD EPYC).", "r²SCAN+rVV10 search for saddles and their ends in our DFT code, with the learned potential PET-MAD choosing the steps (135 atoms): 6,934 s on 16 vCPUs (AMD EPYC).", "rev-vdW-DF2 single point in our DFT code, with a search for lower electronic states, 2 runs (132 to 135 atoms): 50 to 58 s each on 16 vCPUs (AMD EPYC).", "RPBE single point in our DFT code, with a search for lower electronic states, 2 runs (132 to 135 atoms): 35 to 58 s each on 16 vCPUs (Intel Xeon).", "HSE06-D3(BJ) single point in our DFT code, with a search for lower electronic states, 2 runs (132 to 135 atoms): 18 to 28 s each on one H100.", "ωB97M-V single point in our DFT code, with a search for lower electronic states (135 atoms): 37 s on one H100.", "rev-vdW-DF2 single point of a molecule in our DFT code, with a search for lower electronic states (3 atoms): 19 s on 8 vCPUs (AMD EPYC).", "RPBE single point of a molecule in our DFT code, with a search for lower electronic states (3 atoms): 10 s on 8 vCPUs (AMD EPYC).", "HSE06-D3(BJ) single point of a molecule in our DFT code, with a search for lower electronic states (3 atoms): 12 s on 8 vCPUs (AMD EPYC).", "rev-vdW-DF2 single points on 5 structures in our DFT code, with a search for lower electronic states (135 atoms): 1,002 s on 16 vCPUs (Intel Xeon).", "RPBE single points on 5 structures in our DFT code, with a search for lower electronic states (135 atoms): 358 s on 16 vCPUs (AMD EPYC).", "HSE06-D3(BJ) single points on 5 structures in our DFT code, with a search for lower electronic states (135 atoms): 99 s on one H100.", "r²SCAN+rVV10 force constants by finite differences in our DFT code, 6 runs (132 to 135 atoms): 555 to 4,474 s each on 16 vCPUs (AMD EPYC, Intel Xeon).", "r²SCAN+rVV10 force constants by finite differences in our DFT code (3 atoms): 103 s on 8 vCPUs (AMD EPYC)."]}